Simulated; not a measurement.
{"subject": "Segregation of F to the coincidence interface of Mo(110) with bcc Ta(110)", "series": ["Guests at the coincidence interface of Mo(110) with bcc Ta(110), in which the guest changes", "F at the interfaces of Mo (bcc), in which the other material or the faces that meet changes"], "method": "Plane-wave PAW r²SCAN, at a cutoff of 570 eV, with no spin–orbit coupling, zero-point energy or entropy. The periodic cell has 87 sites and one guest for every 0.63 nm² of the interface, 8.2 Å from its images. Its size is fixed, and its second interface, whose atoms are held, is 13.6 Å away across the Mo. The learned potential PET-MAD proposed forms at the interface from 86 starts. r²SCAN relaxed 7 of those forms, mostly the likeliest to be lowest. The perfect crystal, in a cell of 128 sites, was searched likewise. The starts had the guest both on sites and in holes, and an atom that it replaces goes to the perfect crystal. The interface has more symmetry than the whole cell, so some of the forms that were relaxed may be near copies. Only the lowest of any that match is listed. A guest beside a vacancy wasn't tried, and a large one may lie lower there. Nor was it tried on the sites of the Ta or inside that, where it may lie lower. Relaxations ran to 0.015 eV/Å, looser than the program's default, on 6 k-points with a Gaussian smearing of 0.25 eV. Each energy is a single point on 38 k-points, at a smearing of 0.15 eV, with a search for lower electronic states, extrapolated to no smearing. In those the program solves a few k-points and interpolates to the rest, which isn't its default, and the search's trials take a coarser mesh. The other cells' meshes are about as dense. The other methods are such single points on r²SCAN's lowest structures, scaled to their own volume of Mo: PBEsol (510 eV, lengths × 0.9932) and RPBE (510 eV, lengths × 1.008). Neighbours are an element's atoms up to 1.25 times as far as its nearest. A segregation energy is a form's energy less that of the guest's lowest form in the perfect crystal, so a negative one means that the interface binds it. Whether the guest would dissolve or precipitate isn't tested.", "known_errors": "In our tests on 6 cases at interfaces, twice the area moved the lowest segregation energy by 0.04 eV on average (8% of the mean size, and at most 0.11 eV), and the change in the work of separation by 0.07 eV on average (8% of the mean size, and at most 0.18 eV). Harder searches on other potentials found a form over 0.05 eV lower, in the bulk or at the interface, in none of 20 random cases, and on the faces in 4 of 20. None of those tests had a compound wire or SiO2. ", "lab_check": "Too few measurements could be compared to pass or fail our segregation energies at interfaces. Against the only one, a loosely measured enthalpy at Al's interface with Al₂O₃, r²SCAN bound the guest too weakly, by 57% of the measured size.", "clean_interface": {"method": "r²SCAN", "surface_cells_of_wire_and_partner": [9, 8], "angle_between_their_shortest_lattice_vectors_deg": 19.5, "wire_strain_percent": 0, "partner_principal_strains_percent": [1.1, 1.1], "wire_thickness_A": 13.6, "partner_thickness_A": 9.3, "wire_atoms_in_a_full_layer": 9, "wire_atoms_added_at_the_interface": 1, "wires_outer_layers": [{"atoms": 1, "spacing_from_the_partners_first_layer_A": 0.08}, {"atoms": 9, "spacing_from_the_partners_first_layer_A": 2.32}], "pairs_across_the_interface": {"Mo-Ta": {"shortest_A": 2.66, "within_3.89_A": {"pairs_per_nm2": 64.9, "mean_A": 3.0}}}, "work_of_separation_J_m2": 5.29, "parted_face": "The faces keep the interface's own arrangement or number of atoms, so they aren't both perfect.", "work_of_adhesion_against_a_perfect_face_J_m2": 5.01, "work_of_parting_one_layer_within_the_wire_J_m2": 6.02, "found_by": "learned potentials' searches over translations and the number of the wire's atoms, with the lowest forms relaxed in r²SCAN. The orientation and termination were chosen, and the interface was kept sharp."}, "doubts": ["Some of these results are doubtful; see the notes after them."], "in_the_perfect_crystal": [{"form": "in place of Mo", "r²SCAN": {"site_without_the_guest": {"neighbours": "14 Mo at a mean 2.91 Å", "Voronoi_volume_A3": 15.6}, "guest_off_that_site_A": 1.08, "guest_to_neighbours_A": {"Mo": [2.16, 2.32, 2.32, 2.33, 2.33]}, "guest_Voronoi_volume_A3": 14.8, "largest_move_of_the_host_A": 0.09, "guest_Bader_charge_e": -0.79}}, {"form": "interstitial", "r²SCAN": {"nearest_site_of_the_clean_cell_A": 1.76, "guest_to_neighbours_A": {"Mo": [2.03, 2.03, 2.03, 2.03]}, "guest_Voronoi_volume_A3": 11.0, "largest_move_of_the_host_A": 0.28, "guest_Bader_charge_e": -0.82, "above_the_lowest_eV": 0.34}}], "at_the_interface": [{"form": "in place of Mo, 1.3 Å from the plane, towards the Ta (the roomiest site)", "r²SCAN": {"site_without_the_guest": {"neighbours": "4 Mo at a mean 2.96 Å and 7 Ta at a mean 2.81 Å", "Voronoi_volume_A3": 16.6}, "guest_off_that_site_A": 1.1, "guest_to_neighbours_A": {"Ta": [2.15, 2.22, 2.23, 2.38], "Mo": [2.7]}, "guest_Voronoi_volume_A3": 15.1, "largest_move_of_the_host_A": 0.25, "guest_Bader_charge_e": -0.84, "segregation_energy_eV": -2.12}}, {"form": "interstitial, 0.8 Å from the plane, towards the Ta", "r²SCAN": {"nearest_site_of_the_clean_cell_A": 1.64, "guest_to_neighbours_A": {"Ta": [2.03, 2.03, 2.15, 2.23], "Mo": [2.21]}, "guest_Voronoi_volume_A3": 11.2, "largest_move_of_the_host_A": 0.4, "guest_Bader_charge_e": -0.87, "segregation_energy_eV": -1.22}}, {"form": "interstitial, 0.6 Å from the plane, towards the Ta", "r²SCAN": {"nearest_site_of_the_clean_cell_A": 1.68, "guest_to_neighbours_A": {"Ta": [2.04, 2.05, 2.21, 2.21], "Mo": [2.1]}, "guest_Voronoi_volume_A3": 11.2, "largest_move_of_the_host_A": 0.36, "guest_Bader_charge_e": -0.87, "segregation_energy_eV": -1.05}}, {"form": "interstitial, 0.3 Å from the plane, towards the Ta", "r²SCAN": {"nearest_site_of_the_clean_cell_A": 1.66, "guest_to_neighbours_A": {"Mo": [2.04], "Ta": [2.05, 2.05, 2.12]}, "guest_Voronoi_volume_A3": 11.3, "largest_move_of_the_host_A": 0.42, "guest_Bader_charge_e": -0.86, "segregation_energy_eV": -0.77}}, {"form": "interstitial, 0.3 Å from the plane, towards the Ta", "r²SCAN": {"nearest_site_of_the_clean_cell_A": 1.66, "guest_to_neighbours_A": {"Mo": [2.04], "Ta": [2.05, 2.05, 2.12]}, "guest_Voronoi_volume_A3": 11.3, "largest_move_of_the_host_A": 0.42, "guest_Bader_charge_e": -0.86, "segregation_energy_eV": -0.71}}], "lowest_form": {"segregation_energy_eV": {"r²SCAN": -2.12, "PBEsol": -2.03, "RPBE": -1.97}, "agreement": "The methods agree on the sign. In r²SCAN, PBEsol and RPBE the interface binds the guest. They span 0.15 eV, or 7% of the largest."}, "structure": {"about": "The lowest form at the interface, relaxed in r²SCAN, in Å, from the guest outwards. The interface is normal to z.", "cell": [[8.186, 0.0, 0.0], [-2.729, 7.718, 0.0], [-0.627, 1.257, 22.919]], "atoms": "F 0.00 0.00 0.00; Ta -0.22 -0.32 2.12; Ta 2.09 -0.71 -0.27; Ta -1.38 1.73 -0.27; Ta 1.36 1.94 -0.14; Mo 0.43 0.62 -2.60; Ta 0.56 -3.28 -0.19; Ta -3.29 -0.55 -0.18; Mo -1.37 -1.92 -2.46; Mo 1.35 -1.99 -2.53; Mo -2.34 0.61 -2.53; Ta -0.28 2.68 2.27; Ta 2.62 0.65 2.27; Ta -2.17 -3.05 -0.16; Ta -2.85 1.50 2.28; Ta 2.37 -2.18 2.29; Ta -2.95 -1.40 2.37; Mo 3.12 0.62 -2.51; Ta -0.36 -3.27 2.37; Mo -0.47 3.16 -2.51; Ta 3.28 -3.24 -0.16; Ta -4.15 2.02 -0.17; Mo 2.26 3.21 -2.49; Ta 2.42 3.45 2.25; Mo -0.50 -0.69 -4.72; Ta -1.54 0.64 4.54; Ta 1.14 -1.25 4.54; Ta 1.14 1.63 4.56; Mo 4.08 -1.95 -2.49; Mo -3.21 3.20 -2.49; Mo 1.32 1.88 -4.73; Mo 2.24 -0.70 -4.74; Mo -1.42 1.89 -4.74; Ta -1.58 -2.23 4.57; Mo 0.41 -3.26 -4.72; Mo -3.23 -0.69 -4.72; Ta -1.61 3.54 4.58; Ta 3.89 -0.29 4.58; Mo -2.31 -3.26 -4.71; Mo 3.15 -3.26 -4.71; Mo -4.14 1.89 -4.71; Ta 3.83 -3.20 4.58; Ta -4.33 2.57 4.57; Ta -0.07 -0.36 6.84; Mo 0.40 0.58 -6.95; Ta -0.26 2.51 6.87; Mo 1.31 -1.99 -6.95; Mo -2.33 0.59 -6.95; Mo -1.42 -1.99 -6.94; Ta 2.58 0.80 6.87; Ta -2.85 -1.15 6.87; Ta -0.28 -3.25 6.87; Ta 2.53 -2.20 6.85; Mo 3.13 0.59 -6.95; Mo -0.51 3.16 -6.95; Ta -2.93 1.66 6.90; Mo 2.22 3.16 -6.95; Ta 2.40 3.68 6.84; Mo 4.04 -1.99 -6.95; Mo -3.24 3.16 -6.95; Mo -0.53 -0.71 -9.19; Mo -1.25 0.55 9.22; Mo 1.48 0.49 9.30; Mo 1.30 1.85 -9.19; Mo -1.43 1.86 -9.18; Mo 2.21 -0.71 -9.19; Mo -0.28 -2.00 9.30; Mo 0.39 -3.29 -9.18; Mo -3.25 -0.72 -9.18; Mo 0.71 3.09 9.30; Mo 2.46 -2.06 9.44; Mo -2.06 3.11 9.26; Mo -2.98 -2.14 9.30; Mo -2.34 -3.29 -9.19; Mo -3.93 0.47 9.26; Mo 3.12 -3.29 -9.19; Mo -4.15 1.85 -9.19; Mo -4.74 3.02 9.22; Mo 0.37 0.57 -11.40; Mo 1.25 -1.99 -11.41; Mo -1.45 -2.01 -11.39; Mo -2.35 0.56 -11.43; Mo 3.12 0.54 -11.40; Mo -0.53 3.13 -11.40; Mo 2.23 3.10 -11.41; Mo 4.02 -2.02 -11.40; Mo -3.25 3.13 -11.40"}, "notes_on_the_results": {"doubts": ["One added Mo atom has entered the first layer of Ta, so this interface isn't quite sharp, and further mixing wasn't tried.", "A form at the interface that relaxed about 0.1 eV lower isn't counted, since in it the guest had moved into a grain."]}, "run_times": ["relaxations with the learned potential PET-MAD, which propose the guest's sites, 2 runs (87 to 128 atoms): 80 to 177 s each on 16 vCPUs (AMD EPYC).", "r²SCAN relaxation, 12 runs (87 to 129 atoms): 215 to 1,299 s each on 8 vCPUs (AMD EPYC, Intel Xeon).", "r²SCAN relaxation, in which at least one calculation stopped for want of memory: 594 s on 8 vCPUs (AMD EPYC).", "r²SCAN relaxation (129 atoms): 245 s on 16 vCPUs (AMD EPYC).", "r²SCAN single point, with a search for lower electronic states, in the DFT code, 3 runs (128 to 129 atoms): 343 to 412 s each on 16 vCPUs (AMD EPYC).", "PBEsol stresses of the perfect crystal, for its lattice, in the DFT code (1 atoms): 5 s on 16 vCPUs (AMD EPYC).", "PBEsol single point, with a search for lower electronic states, in the DFT code, 2 runs (128 atoms): 33 to 34 s each on one H200.", "RPBE stresses of the perfect crystal, for its lattice, in the DFT code (1 atoms): 4 s on 16 vCPUs (AMD EPYC).", "RPBE single point, with a search for lower electronic states, in the DFT code, 2 runs (128 atoms): 18 to 21 s each on one H200.", "r²SCAN single point, with a search for lower electronic states, in the DFT code, 7 runs (87 to 88 atoms): 974 to 1,841 s each on 8 vCPUs (AMD EPYC, Intel Xeon).", "PBEsol single point, with a search for lower electronic states, in the DFT code, 2 runs (87 atoms): 708 to 1,217 s each on 8 vCPUs (Intel Xeon).", "RPBE single point, with a search for lower electronic states, in the DFT code, 2 runs (87 atoms): 858 to 872 s each on 8 vCPUs (Intel Xeon)."]}